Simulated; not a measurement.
{"title": "The residual resistivity of Cu (fcc) with B between the sites, 2.9 for each 100 of all its sites", "composition, at.%": {"Cu": 97.2, "B": 2.8}, "the perfect crystal": "Cu (fcc), Fm-3m (225)", "series": ["The residual resistivity of Cu (fcc) with B between the sites", "The residual resistivity of Cu (fcc) with defects, about 3 for each 100 of all the crystal's sites", "The residual resistivity of conductors with B between the sites, about 3 for each 100 of all the crystal's sites"], "method": "The Kubo–Greenwood formula, summed by our own script on the levels and velocities of plane-wave PAW DFT in VASP 6.6.1, in r²SCAN, PBEsol and LDA, all on structures that PBEsol relaxed at 520 eV on 2×2×2 k-points. Each method has one self-consistent run on each cell, on 8 other inequivalent k-points, at 400 eV, with a Gaussian smearing of 0.1 eV and the PBE PAW datasets B and Cu. The runs have no spin, and no moments were tried. A periodic cell conducts perfectly by itself, so each one's conductivity, as a mean over directions, was summed with an added scattering rate η of 0.1 to 0.5 eV (a Lorentzian's half width), and fitted to 1/(ρ + aη) + cη. The result is the cells' mean ρ, and the extrapolation is our own. The atoms are at rest, so it leaves out phonons, as well as grain boundaries, surfaces, spin–orbit coupling and localisation beyond the cell.", "structures found by": "Three supercells of different shapes each had 208 Cu sites. In each, 6 B atoms were put at random, but at least 2.45 Å apart, on images of one place. That place is the lowest that the learned potential PET-MAD found for a lone one, by relaxing it from 3 holes and points between neighbours. Each cell was shaken and relaxed on PET-MAD, and PBEsol then relaxed its atoms and its cell. The disorder is frozen in, and wasn't annealed. We didn't calculate whether the crystal would hold so much, or would hold it in this form, so a real film may instead have other defects, clusters or a second phase.", "our tests": "We compared about 680 of our results with about 3 defects for each 100 sites, in PBEsol, with the dilute limit by another method and program, which they needn't match exactly. In hosts with ample carriers, about 530 defects with no spin gave a median of 0.99 times that limit, with four fifths between 0.78 and 1.22 times, and all between 0.3 and 2.5. Another 70 weak scatterers, whose limit is under 5 µΩ·cm, gave 0.8 to 2.3 times, and 34 that were run with spin 0.2 to 1.9. In semimetals and other hosts with few carriers, 46 gave 0.1 to 3.3 times. That leaves out the cases that we call unresolved and ten whose guests lay in another place, and no larger amount was compared. The functionals share these errors, so their spread is no bound on them.", "lab check": "This method narrowly passed its lab check on crystals. r²SCAN (or PBEsol, for three with moments) was off by a factor of 1.32 on average, where our limit for passing is 1.35, against the measured residual resistivities of 21 crystals with 2 to 26% of vacancies or solutes. It gave 0.6 to 1.3 times the measured value, but 3.5 times for one nitride whose perfect crystal is unstable. It put in the right order all ten pairs that differ only in amount, and whose measured values differ by over 20%. None had interstitials or exchanged atoms, and none was of NiAl, TiN, Ru, Mo, Rh or Ir.", "results": {"r²SCAN": {"the residual resistivity, in µΩ·cm": 12.4, "the same from each cell alone, µΩ·cm": [12.8, 11.8, 12.5], "the same from η of 0.2 to 0.6 eV, µΩ·cm": 13.4, "the same for the perfect crystal, which should give zero, µΩ·cm": 0.0, "states at the Fermi level, per eV and atom": 0.28, "the perfect crystal's states there": 0.29}, "PBEsol": {"the residual resistivity, in µΩ·cm": 12.1, "the same from each cell alone, µΩ·cm": [12.3, 11.6, 12.4], "the same from η of 0.2 to 0.6 eV, µΩ·cm": 13.1, "the same for the perfect crystal, which should give zero, µΩ·cm": 0.0, "states at the Fermi level, per eV and atom": 0.3, "the perfect crystal's states there": 0.31}, "LDA": {"the residual resistivity, in µΩ·cm": 12.2, "the same from each cell alone, µΩ·cm": [12.3, 11.6, 12.5], "the same from η of 0.2 to 0.6 eV, µΩ·cm": 13.1, "the same for the perfect crystal, which should give zero, µΩ·cm": 0.0, "states at the Fermi level, per eV and atom": 0.3, "the perfect crystal's states there": 0.31}}, "the methods' range, as % of their mean": 2, "the resistivity over the number of defects for each 100 of all the sites, µΩ·cm": {"r²SCAN": 4.3, "PBEsol": 4.2, "LDA": 4.2}, "each element's rough share of the states at the Fermi level within the atoms' spheres, in r²SCAN, %": {"Cu": 98, "B": 2}, "the relaxed cells, in PBEsol": {"density, g/cm³": 9.11, "the perfect crystal's density, g/cm³": 9.32, "swelling over the perfect crystal with as many sites, % by volume (unsure by 0.5 points or more)": 2.9, "a guest's mean number of host atoms within 1.25 times its distance from the second nearest": {"Cu": 6.1}, "the largest principal strain of any cell against the perfect crystal, at equal volumes, % (unsure by up to 2 points)": 0.6, "rms move of the atoms from their sites, Å": 0.09, "shortest and typical distance from an atom of the first element to the nearest of the second, Å": {"B–B": [1.74, 4.3], "B–Cu": [1.91, 1.94], "Cu–Cu": [2.3, 2.48]}}, "the first cell": {"vectors, Å": [[3.586, -8.985, 9.0], [3.589, -7.18, -10.793], [12.596, 5.407, -0.002]], "atoms, Å": [["B", 12.57, 0.04, -3.59], ["B", 16.25, -3.65, -3.67], ["B", 7.17, -10.79, -5.35], ["B", 10.76, -3.59, -9.0], ["B", 5.4, -7.16, 7.23], ["B", 5.37, -8.96, 1.8], ["Cu", 16.16, -3.57, -8.98], ["Cu", 16.16, -5.39, -7.24], ["Cu", 16.14, -7.22, -5.42], ["Cu", 14.37, -10.73, -3.62], ["Cu", 16.17, -8.96, -3.6], ["Cu", 17.97, -7.2, -3.59], ["Cu", 14.37, -12.55, -1.94], ["Cu", 16.15, -10.75, -1.79], ["Cu", 17.94, -8.98, -1.77], ["Cu", 10.8, -5.53, -8.99], ["Cu", 12.7, -3.58, -9.02], ["Cu", 14.39, -1.75, -9.0], ["Cu", 9.01, -8.96, -7.22], ["Cu", 10.8, -7.2, -7.19], ["Cu", 12.59, -5.38, -7.2], ["Cu", 14.36, -3.57, -7.22], ["Cu", 9.13, -10.7, -5.44], ["Cu", 10.82, -8.93, -5.4], ["Cu", 12.59, -7.16, -5.4], ["Cu", 14.39, -5.39, -5.41], ["Cu", 16.14, -3.52, -5.59], ["Cu", 8.98, -12.4, -3.64], ["Cu", 10.82, -10.73, -3.59], ["Cu", 12.57, -8.97, -3.6], ["Cu", 14.33, -7.22, -3.6], ["Cu", 16.1, -5.58, -3.54], ["Cu", 8.98, -14.39, -1.63], ["Cu", 10.75, -12.58, -1.83], ["Cu", 12.56, -10.76, -1.8], ["Cu", 14.35, -8.95, -1.8], ["Cu", 16.15, -7.22, -1.75], ["Cu", 14.35, -10.63, 0.01], ["Cu", 16.17, -8.96, 0.04], ["Cu", 17.98, -7.19, -0.01], ["Cu", 5.39, -7.21, -8.97], ["Cu", 7.2, -5.41, -8.98], ["Cu", 8.82, -3.58, -9.0], ["Cu", 5.4, -8.97, -7.22], ["Cu", 7.2, -7.16, -7.22], ["Cu", 9.0, -5.38, -7.2], ["Cu", 10.78, -3.58, -7.05], ["Cu", 12.57, -1.79, -7.21], ["Cu", 14.39, 0.04, -7.21], ["Cu", 5.21, -10.75, -5.35], ["Cu", 7.23, -8.84, -5.42], ["Cu", 9.02, -7.15, -5.4], ["Cu", 10.79, -5.4, -5.38], ["Cu", 12.59, -3.6, -5.4], ["Cu", 14.37, -1.75, -5.4], ["Cu", 7.19, -10.76, -3.41], ["Cu", 9.0, -8.96, -3.59], ["Cu", 10.78, -7.18, -3.59], ["Cu", 12.57, -5.4, -3.59], ["Cu", 14.29, -3.61, -3.58], ["Cu", 7.19, -12.6, -1.77], ["Cu", 9.02, -10.75, -1.75], ["Cu", 10.78, -8.96, -1.8], ["Cu", 12.56, -7.17, -1.79], ["Cu", 14.34, -5.41, -1.77], ["Cu", 16.14, -3.57, -1.71], ["Cu", 7.17, -14.36, 0.02], ["Cu", 9.01, -12.56, 0.03], ["Cu", 10.77, -10.75, 0.01], ["Cu", 12.53, -8.94, 0.01], ["Cu", 14.34, -7.19, 0.01], ["Cu", 16.15, -5.4, 0.01], ["Cu", 12.56, -10.77, 1.82], ["Cu", 14.32, -8.94, 1.81], ["Cu", 16.15, -7.16, 1.79], ["Cu", 3.58, -7.14, -7.23], ["Cu", 5.4, -5.39, -7.21], ["Cu", 7.18, -3.6, -7.17], ["Cu", 5.39, -7.15, -5.41], ["Cu", 7.2, -5.39, -5.4], ["Cu", 8.97, -3.59, -5.37], ["Cu", 10.76, -1.77, -5.38], ["Cu", 12.57, 0.02, -5.54], ["Cu", 5.58, -8.92, -3.55], ["Cu", 7.24, -7.11, -3.58], ["Cu", 9.0, -5.37, -3.59], ["Cu", 10.77, -3.61, -3.61], ["Cu", 12.55, -1.9, -3.58], ["Cu", 14.51, 0.06, -3.58], ["Cu", 5.35, -10.81, -1.78], ["Cu", 7.26, -8.93, -1.75], ["Cu", 9.01, -7.15, -1.79], ["Cu", 10.78, -5.38, -1.79], ["Cu", 12.55, -3.6, -1.78], ["Cu", 14.37, -1.76, -1.78], ["Cu", 7.2, -10.79, -0.02], ["Cu", 9.03, -8.95, 0.01], ["Cu", 10.78, -7.16, 0.01], ["Cu", 12.56, -5.39, 0.01], ["Cu", 14.32, -3.58, -0.01], ["Cu", 7.21, -12.59, 1.8], ["Cu", 9.01, -10.79, 1.81], ["Cu", 10.77, -8.97, 1.81], ["Cu", 12.55, -7.17, 1.81], ["Cu", 14.32, -5.4, 1.8], ["Cu", 16.02, -3.59, 1.76], ["Cu", 12.53, -8.97, 3.59], ["Cu", 14.35, -7.16, 3.61], ["Cu", 16.16, -5.35, 3.57], ["Cu", 3.62, -5.36, -5.42], ["Cu", 5.41, -3.59, -5.4], ["Cu", 7.19, -1.8, -5.39], ["Cu", 3.62, -7.1, -3.59], ["Cu", 5.41, -5.36, -3.59], ["Cu", 7.19, -3.6, -3.59], ["Cu", 8.96, -1.82, -3.59], ["Cu", 10.62, 0.02, -3.59], ["Cu", 12.57, 1.98, -3.6], ["Cu", 5.41, -7.13, -1.79], ["Cu", 7.21, -5.37, -1.78], ["Cu", 9.0, -3.59, -1.8], ["Cu", 10.77, -1.79, -1.79], ["Cu", 12.58, 0.03, -1.65], ["Cu", 5.41, -8.97, -0.13], ["Cu", 7.21, -7.15, 0.02], ["Cu", 9.0, -5.37, 0.01], ["Cu", 10.79, -3.58, 0.0], ["Cu", 12.57, -1.8, 0.01], ["Cu", 14.4, 0.02, 0.02], ["Cu", 5.4, -10.91, 1.79], ["Cu", 7.33, -8.98, 1.79], ["Cu", 9.02, -7.15, 1.81], ["Cu", 10.79, -5.36, 1.8], ["Cu", 12.58, -3.59, 1.8], ["Cu", 14.35, -1.76, 1.8], ["Cu", 7.21, -10.8, 3.61], ["Cu", 9.02, -8.99, 3.62], ["Cu", 10.78, -7.17, 3.6], ["Cu", 12.56, -5.38, 3.61], ["Cu", 14.34, -3.59, 3.6], ["Cu", 12.54, -7.15, 5.4], ["Cu", 14.34, -5.34, 5.39], ["Cu", 16.16, -3.6, 5.41], ["Cu", 14.39, 1.81, -5.39], ["Cu", 3.64, -3.58, -3.59], ["Cu", 5.42, -1.8, -3.6], ["Cu", 7.21, -0.01, -3.6], ["Cu", 3.62, -5.36, -1.76], ["Cu", 5.42, -3.58, -1.79], ["Cu", 7.21, -1.81, -1.8], ["Cu", 8.96, 0.01, -1.78], ["Cu", 10.77, 1.82, -1.8], ["Cu", 12.57, 3.62, -1.78], ["Cu", 3.59, -7.17, 0.02], ["Cu", 5.41, -5.35, -0.01], ["Cu", 7.22, -3.58, 0.0], ["Cu", 9.0, -1.8, -0.01], ["Cu", 10.76, 0.01, 0.02], ["Cu", 12.58, 1.83, 0.02], ["Cu", 5.41, -7.02, 1.81], ["Cu", 7.24, -5.34, 1.8], ["Cu", 9.01, -3.57, 1.79], ["Cu", 10.8, -1.79, 1.79], ["Cu", 12.58, 0.01, 1.78], ["Cu", 5.41, -9.04, 3.73], ["Cu", 7.23, -7.18, 3.58], ["Cu", 9.01, -5.37, 3.6], ["Cu", 10.78, -3.58, 3.6], ["Cu", 12.57, -1.78, 3.58], ["Cu", 14.38, 0.01, 3.6], ["Cu", 5.42, -10.81, 5.42], ["Cu", 7.24, -9.0, 5.42], ["Cu", 9.02, -7.19, 5.37], ["Cu", 10.77, -5.36, 5.4], ["Cu", 12.55, -3.57, 5.39], ["Cu", 14.34, -1.83, 5.37], ["Cu", 10.76, -7.19, 7.18], ["Cu", 12.58, -5.38, 7.17], ["Cu", 14.32, -3.6, 7.21], ["Cu", 1.8, -3.57, -1.77], ["Cu", 3.63, -1.83, -1.78], ["Cu", 5.44, -0.03, -1.8], ["Cu", 3.6, -3.58, 0.02], ["Cu", 5.41, -1.8, 0.0], ["Cu", 7.2, -0.03, -0.01], ["Cu", 8.98, 1.8, -0.02], ["Cu", 10.8, 3.61, -0.02], ["Cu", 3.57, -5.37, 1.79], ["Cu", 5.42, -3.58, 1.78], ["Cu", 7.21, -1.78, 1.79], ["Cu", 9.01, -0.02, 1.79], ["Cu", 10.79, 1.79, 1.78], ["Cu", 3.58, -7.23, 3.55], ["Cu", 5.4, -5.34, 3.6], ["Cu", 7.24, -3.56, 3.57], ["Cu", 9.01, -1.78, 3.59], ["Cu", 10.79, 0.01, 3.58], ["Cu", 5.43, -7.19, 5.28], ["Cu", 7.23, -5.39, 5.37], ["Cu", 8.98, -3.57, 5.38], ["Cu", 10.77, -1.79, 5.38], ["Cu", 5.4, -9.12, 7.2], ["Cu", 7.35, -7.19, 7.19], ["Cu", 8.99, -5.36, 7.17], ["Cu", 1.79, -1.81, 0.02], ["Cu", 3.62, -0.01, -0.01], ["Cu", 5.43, 1.8, 0.01], ["Cu", 1.77, -3.59, 1.79], ["Cu", 3.6, -1.79, 1.77], ["Cu", 5.39, -0.02, 1.79], ["Cu", 3.59, -3.57, 3.49], ["Cu", 3.57, -5.56, 5.39], ["Cu", 3.45, -7.25, 7.23], ["Cu", 16.18, -1.79, -10.77]]}, "run_times": ["relaxations with the learned potential PET-MAD, and not DFT, 5 runs (59 to 214 atoms): 29 to 97 s each on 4 vCPUs (AMD EPYC).", "PBEsol relaxation, in VASP, 4 runs (208 to 214 atoms): 1,510 to 10,535 s each on 32 vCPUs (AMD EPYC, Intel Xeon).", "r²SCAN single point with optical matrix elements, in VASP, 6 runs (208 to 214 atoms): 2,361 to 6,337 s each on 32 vCPUs (AMD EPYC).", "PBEsol single point with optical matrix elements, in VASP, 6 runs (208 to 214 atoms): 2,373 to 3,536 s each on 32 vCPUs (AMD EPYC, Intel Xeon).", "LDA single point with optical matrix elements, in VASP, 6 runs (208 to 214 atoms): 1,741 to 4,362 s each on 32 vCPUs (AMD EPYC, Intel Xeon)."]}